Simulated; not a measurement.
{"formula": "TaBS", "space_group": "R-3m", "property": "plasma frequency and Fermi velocity", "method": {"name": "r²SCAN+rVV10", "program": "The DFT code and BoltzTraP2 26.3.1", "known_error": "In our tests on 28 metals, its plasma frequencies missed the measured ones by 13% in the median and were mostly too high, most of all in the magnets Fe and FeSn, at 1.7 and 2.6 times the measured."}, "notes": ["BoltzTraP2 interpolated the bands from 765 irreducible k-points. The sums over the Fermi surface are at 300 K, without spin–orbit coupling. The plasma frequency is Drude's, unscreened. All electrons are taken to have one mean free path λ, which isn't calculated. Correlations that make electrons heavier are left out."], "caution": "The crystal's structure or ground state is in some doubt; see the notes after the results.", "structure": {"cell": {"a": 3.196, "c": 28.48}, "sites": [["Ta", "6c", 0, 0, 0.0551], ["B", "6c", 0, 0, 0.3337], ["S", "6c", 0, 0, 0.2211]], "relaxed_in": "r²SCAN+rVV10", "starting_structure": "a calculated one from the Open Quantum Materials Database"}, "values": {"plasma_frequency_eV": 2.95, "rms_fermi_velocity_1e5_m_per_s": 5.39, "resistivity_times_mean_free_path_1e-16_ohm_m2": 36.0, "lowest_plasma_frequency_eV": 0.33, "highest_plasma_frequency_eV": 3.61, "resistivity_times_mean_free_path_along_best_axis_1e-16_ohm_m2": 24.1, "resistivity_times_mean_free_path_along_worst_axis_1e-16_ohm_m2": null}, "ground_state": {"method": "r²SCAN+rVV10", "program": "dft", "energy_above_hull_meV_per_atom": 17, "magnetic_order": "none"}, "notes_on_the_results": {"notes": ["The plasma frequency is 3.61 eV in the ab plane and 0.33 along c, with a root mean square of 2.95. On their own k-mesh, these sums have 0.16 states per eV and atom at the Fermi level.", "The resistivity times λ is 24.1 × 10⁻¹⁶ Ω m² in the ab plane and 2000 along c, with a harmonic mean of 36.0. A product of over 999 isn't given as a value, since it is only rough, and the k-mesh's noise can make it far too low.", "The remaining notes are on the crystal's structure and ground state.", "The crystal lies 17 meV per atom above another structure of this formula, one from our own calculations in space group R3m."]}, "run_times": {"this_property": ["r²SCAN+rVV10 single point with band energies (6 atoms, 675 k-points, bands at 111 k-points): 10 s on 4 vCPUs (AMD EPYC).", "r²SCAN+rVV10 single point with band energies, 4 runs (6 atoms, 675 k-points): from 6 s (bands at 264 k-points) to 11 s (bands at 765 k-points) on 16 vCPUs (AMD EPYC), summing to 31 s.", "BoltzTraP2, band interpolation and Boltzmann transport, 3 runs (6 atoms, 2 bands): from 5 s (111 irreducible k-points) to 6 s (765 irreducible k-points) on 4 vCPUs (AMD EPYC), summing to 16 s.", "Together these used 10 vCPU-minutes."]}}